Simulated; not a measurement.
{"formula": "PuPd", "space_group": "Pnma", "property": "Bader charges", "method": {"name": "r²SCAN, with Bader's analysis of the density", "program": "our DFT code", "known_error": "In our tests on over 100 crystals, our DFT code's and VASP's mean charges of an element differed by 0.01 e in the median, and by about 0.3 e at most, in perchlorates, where our DFT code's match a calculation with all the electrons."}, "notes": ["A Bader charge is not an oxidation state: in a salt it's usually smaller, and in an alloy it also counts how the atoms share the space.", "Our own script averages the atoms' charges, and gives any maximum of the density on a bond between two like atoms of a non-metal or metalloid to those atoms.", "Electrons between the atoms, as in an electride, count as an atom's unless the density has a maximum there.", "The values leave out spin–orbit coupling.", "The remaining notes are on the crystal's structure and ground state.", "A real form can lie above another if it is made at high pressure or temperature. DFT can also misrank two forms, as r²SCAN puts rutile above anatase, and hcp Co above bcc.", "A partly filled 5f shell has several states in r²SCAN, and a calculation can end in one that is up to 0.1 eV per atom above the lowest, with another gap and another ranking of the magnetic orders. In our tests, r²SCAN's volumes for metals with moments on plutonium ran from 6% too small to 10% too large.", "The ground state's moments on plutonium are the spins alone, without the orbital moments that spin–orbit coupling brings. The real moments on plutonium, and their order, may be quite different, and in many such metals they vanish.", "DFT can miss strong correlation in the 5f bands of plutonium, so the real states at the Fermi level may be quite different.", "r²SCAN can give a metal moments that are too large, or that the real one lacks, and can choose the wrong order."], "caution": "The crystal's structure or ground state is in some doubt; see the notes after the results.", "values": {"mean_charges_e": {"Pu": 1.22, "Pd": -1.22}, "mean_basin_volumes_Å3": {"Pu": 22.8, "Pd": 23.9}}, "structure": {"cell": {"a": 7.253, "b": 4.487, "c": 5.749}, "sites": [["Pu", "4c", 0.1797, 0.25, 0.1447], ["Pd", "4c", 0.044, 0.25, 0.6486]], "relaxed_in": "r²SCAN", "starting_structure": "a measured one from the Crystallography Open Database"}, "ground_state": {"method": "r²SCAN", "program": "our DFT code", "energy_above_hull_meV_per_atom": 12, "magnetic_order": "ferromagnetic", "kind_of_order_is_decided_in_this_method": false}, "notes_on_the_results": {"notes": ["The remaining notes are on the crystal's structure and ground state.", "The crystal lies 12 meV per atom above another structure of this formula, one built by analogy with a form of SmPd, in space group Cmcm.", "The magnetic order is undecided, since the lowest states are too close to rank with confidence."]}, "run_times": {"this_property": ["Our DFT code, r²SCAN single point with Bader charges (8 atoms, 576 k-points, spin-polarised): 7.4 min on 16 vCPUs (AMD EPYC)."]}}